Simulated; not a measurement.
{"fragment": "CHCHCHCHCH", "formula": "C5H5", "face": "Mo(110)", "about": "Part of a network of reactions for the thermal atomic layer deposition of Mo on itself. The slab was cut from the crystal at rev-vdW-DF2's lattice (a = 3.149 Å), and is 6.7 Å thick, with its lowest 50% of atoms held. In rev-vdW-DF2's tests of this slab with Cl, CO and an adatom, a finer k-mesh than the energies' moved an energy of adsorption by up to 0.03 eV (1.5%), a wider cell (where the site was the same) by 0.02 eV (0.8%), and more held layers by 0.02 eV (0.9%), where the percentages are of those energies' mean size. ", "method": "Plane-wave PAW DFT. rev-vdW-DF2 made the structures and vibrations, from starts that learned potentials proposed, and r²SCAN+rVV10, optB88-vdW and RPBE are single points on those structures. optB88-vdW is close kin to rev-vdW-DF2, so their agreement shows little, and RPBE has no dispersion, so it binds large fragments too weakly. A star marks what is adsorbed. Each fragment is alone in its cell on a clean face, where a film that grows is crowded and rough. Energies are electronic, with no zero-point energy unless they say so. The slab is Mo64, with its lowest 32 atoms held, in a cell of 1.12 nm² by 22.5 Å, with a dipole correction. Its k-mesh is 2×2 shifted for structures and 3×3 for energies, which are extrapolated from a Gaussian smearing of 0.2 eV. Each energy had a search for lower electronic states. rev-vdW-DF2's also tested for a magnet, and the other methods have spin only where it found one. Free molecules and solids were relaxed in rev-vdW-DF2 too, in cells and meshes of their own, and each method has one cutoff for them and the slab. Atoms count as bonded within 1.22 times the sum of their covalent radii plus 0.1 Å, and hollows of different stacking aren't told apart. Wavenumbers are with the slab held still, so by the reduced mass the stretch of a bond to one of its atoms is too low, by up to about half where that atom is much the lighter.", "search": "The learned potential PET-MAD relaxed 112 starts, which were made by docking it at random sites. It then tried 96 changes to the lowest. Another learned potential relaxed 144 more starts. DFT relaxed 5 of the proposed structures.", "known_errors": ["Against 9 binding energies of H, O and small molecules on Ru, Rh and Ir, derived from measurements, the mean absolute error was 0.33 eV (29% of the mean size) in rev-vdW-DF2, 0.49 (43%) in r²SCAN+rVV10, 0.33 (29%) in optB88-vdW and 0.29 (25%) in RPBE. In rev-vdW-DF2, all of them were too strong. RPBE's error is mostly that of NH₃ and two alkanes, which it binds too weakly or not at all. In rev-vdW-DF2, 7 differences between them of over 0.2 eV (0.61 on average) were 25% off, and 100% had the right sign. So rev-vdW-DF2 missed our pass mark (0.2 eV and 25%, with differences under 50% off and 85% right in sign). Trends between faces are barely tested. No measured case had a halogen, a precursor or a large ligand, or was on Mo or a compound.", "A random 75 early fragments were searched again, about three times as hard and from another seed. In rev-vdW-DF2 that found a state over 0.1 eV lower (3% of a mean formation energy) in 6 of them, by at most 0.8 eV. The larger ones among them had had about 50 to 65 starts on PET-MAD, where later ones have 112."], "first_starts_that_became_something_else_on_PET-MAD": {"(Cp)*": 4}, "formation_energy_eV": {"reaction": "5 CH4(g) → CHCHCHCHCH* + 7.5 H2(g)", "rev-vdW-DF2": 2.97, "r²SCAN+rVV10": 3.42, "optB88-vdW": 3.1, "RPBE": 4.87, "range": "1.90 eV, 53% of their mean size (0.45 eV without RPBE)", "signs": "agree"}, "in_rev-vdW-DF2": {"bonded": "C to 3 Mo (×2); H to 1 Mo (×2); C to 1 Mo (×3)", "bonds_to_the_slab_Å": {"C1–Mo(s)": [2.19, 2.22, 2.28], "H2–Mo(s)": [2.02], "C3–Mo(s)": [2.25], "C5–Mo(s)": [2.6], "C7–Mo(s)": [2.27], "C9–Mo(s)": [2.16, 2.2, 2.32], "H10–Mo(s)": [2.01]}, "own_bonds_Å": {"C1–H2": 1.16, "C1–C3": 1.44, "C3–C5": 1.44, "C5–C7": 1.43, "C7–C9": 1.43, "C9–H10": 1.16}, "bader_charge_e": -1.56, "bader_charges_e": {"C1": -0.62, "C3": -0.14, "C5": -0.13, "C7": -0.14, "C9": -0.61}, "work_function_eV": {"clean": 4.84, "with_it": 4.33}, "d_band_centre_of_the_bonded_atoms_when_clean_eV": -0.21, "largest_move_of_a_slab_atom_Å": 0.19, "wavenumbers_cm-1": "173 197 254 265 366 388 420 467 513 528 636 701 752 766 795 896 932 1060 1154 1177 1233 1259 1345 1385 1404 2390 2402 3019 3028 3059", "poses_and_their_eV_above_it_on_the_structures_mesh": [["C to 3 Mo (×2); H to 1 Mo (×2); C to 1 Mo (×3)", 0.0], ["C to 2 Mo; C to 1 Mo (×2); C to 3 Mo (×2); H to 1 Mo (×2)", 0.12], ["C to 3 Mo (×2); H to 1 Mo (×2); C to 1 Mo (×2)", 0.17], ["C to 3 Mo (×2); C to 2 Mo (×2); C to 1 Mo; H to 1 Mo", 0.26], ["C to 3 Mo; C to 2 Mo (×4)", 0.36]], "structure_Å": "C1 0.00 0.00 1.56; H2 -0.12 -1.07 1.99; C3 1.04 0.67 2.29; H4 1.76 0.09 2.88; C5 1.14 2.10 2.38; H6 2.02 2.48 2.90; C7 0.02 2.99 2.31; H8 0.03 3.88 2.95; C9 -1.15 2.63 1.57; H10 -2.03 3.28 1.96; Mo(s) -0.38 -1.59 0.05; Mo(s) -1.37 1.00 0.18; Mo(s) 1.50 0.90 0.10; Mo(s) 0.48 3.44 0.13; Mo(s) -2.36 3.60 0.00"}, "run_times": ["a search for a fragment's poses with the learned potential PET-MAD (74 atoms): 337 s on 16 vCPUs (AMD EPYC).", "relaxations with a learned potential, and not DFT (74 atoms): 17 s on one shared H100.", "rev-vdW-DF2 relaxation of a slab, 6 runs (64 to 74 atoms): 29 to 166 s each on 16 vCPUs (AMD EPYC).", "rev-vdW-DF2 single point on a slab, with a search for lower electronic states, 3 runs (64 to 74 atoms): 19 to 416 s each on 16 vCPUs (AMD EPYC).", "r²SCAN+rVV10 single point on a slab, with a search for lower electronic states, 2 runs (64 to 74 atoms): 123 to 184 s each on 16 vCPUs (AMD EPYC).", "optB88-vdW single point on a slab, with a search for lower electronic states, 2 runs (64 to 74 atoms): 37 to 65 s each on 16 vCPUs (AMD EPYC).", "RPBE single point on a slab, with a search for lower electronic states, 2 runs (64 to 74 atoms): 32 to 42 s each on 16 vCPUs (AMD EPYC).", "rev-vdW-DF2 force constants of an adsorbate by finite differences in the DFT code, 2 runs (74 atoms): 521 to 585 s each on 16 vCPUs (AMD EPYC, Intel Xeon)."]}